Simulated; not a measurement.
{"formula": "TiRh4Ga3", "space_group": "P4/mmm", "property": "relaxed structure and formation energy", "method": {"name": "r²SCAN", "program": "dft", "known_error": "On alloys and other crystals with few anions or none in our tests, it missed measured formation enthalpies by 0.05 eV per atom and volumes by 1.5% on average. Its competing phases and elements may have used any of our builds. Put on one zero, their energies agreed within 0.13 meV per atom in nine of ten, but about one magnetic run in fifty ended in another state."}, "notes": ["A learned potential took the relaxation's first steps, and DFT finished it. No distortion of lower symmetry was looked for, except any that an order of spins or orbitals brings, so the crystal may be unstable against one.", "The hull is built from a list of measured and predicted phases of these elements, in the same method. Most of those were relaxed by a learned potential and then loosely by DFT, which in a few left the potential's cell as it was.", "In our tests the cohesive energies of 22 transition metals missed by 0.4 eV per atom on average, and a compound carries its elements' errors in proportion.", "The states at the Fermi level are averaged over about 0.1 eV.", "A label such as Ga1 counts that element's sites, in the structure's order.", "The formation energy is relative to ω-Ti (lower in r²SCAN than its usual form), fcc Rh and α-Ga.", "Our list of phases has no other structure of this formula, so none was compared."], "structure": {"cell": {"a": 4.173, "c": 6.332}, "sites": [["Ti", "1a", 0, 0, 0], ["Rh", "4i", 0, 0.5, 0.254], ["Ga", "1b", 0, 0, 0.5], ["Ga", "1c", 0.5, 0.5, 0], ["Ga", "1d", 0.5, 0.5, 0.5]], "relaxed_in": "r²SCAN", "before_relaxation": {"source": "a calculated one from the Alexandria database", "space_group": "P4/mmm", "cell": {"a": 4.191, "c": 6.46}, "sites": [["Ti", "1a", 0, 0, 0], ["Rh", "4i", 0, 0.5, 0.2529], ["Ga", "1b", 0, 0, 0.5], ["Ga", "1c", 0.5, 0.5, 0], ["Ga", "1d", 0.5, 0.5, 0.5]]}}, "values": {"formation_energy_eV_per_atom": -0.831, "energy_above_hull_meV_per_atom": 8, "cohesive_energy_eV_per_atom": 5.2, "band_gap_eV": 0.0, "states_at_fermi_level_per_eV_per_atom": 0.41, "unenhanced_sommerfeld_coefficient_mJ_per_K2_per_mol_of_atoms": 0.96, "density_g_per_cm3": 10.07, "volume_Å3_per_atom": 13.78, "magnetic_order": "none", "dimensions_of_bonding": 3, "is_polar": false, "nearest_neighbours_Å": {"Rh–Ga": 2.6, "Ti–Rh": 2.63}, "neighbours": {"Ti": "8 Rh at 2.63 Å and 4 Ga at 2.95 Å", "Rh": "6 Ga (4 at 2.60 and 2 at 2.63 Å), 2 Ti at 2.63 Å and 5 Rh (4 at 2.95 and 1 at 3.12 Å)", "Ga1": "8 Rh at 2.60 Å and 4 Ga at 2.95 Å", "Ga2": "8 Rh at 2.63 Å and 4 Ti at 2.95 Å", "Ga3": "8 Rh at 2.60 Å and 4 Ga at 2.95 Å"}, "lowest_mixture_of_other_formulas": [{"formula": "RhGa", "space_group": "Pm-3m", "share_of_atoms": 0.5, "formation_energy_eV_per_atom": -0.727, "structure_is_from": "the Materials Project"}, {"formula": "Rh2TiGa", "space_group": "I4/mmm", "share_of_atoms": 0.5, "formation_energy_eV_per_atom": -0.951, "structure_is_from": "OQMD"}], "energy_above_that_mixture_meV_per_atom": 8}, "notes_on_the_results": {"notes": ["The relaxed crystal is itself among the listed phases, one from Alexandria.", "No lower state came from starting with parallel spins."]}, "run_times": {"relaxation_and_ground_state": ["The learned potential PET-MAD, first guess at the structure, which DFT may not use (8 atoms): 18 s on 4 vCPUs (Intel Xeon).", "r²SCAN single point, 5 runs (8 atoms): from 7 s (294 k-points, light settings) to 14 s (810 k-points) on 4 vCPUs (AMD EPYC), summing to 51 s.", "r²SCAN relaxation (8 atoms, 384 k-points, 6 steps): 15 s on 4 vCPUs (AMD EPYC).", "r²SCAN single point with band energies (8 atoms, 392 k-points, bands at 193 k-points): 18 s on 4 vCPUs (AMD EPYC).", "Together these used 6.8 vCPU-minutes."]}}